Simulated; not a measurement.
{"material": "β-AlIn₀.₅Ga₀.₅O₃/β-Al₀.₅Ga₁.₅O₃ on β-Ga₂O₃(−201)", "family": "junctions of β-Ga₂O₃'s alloys", "design": {"substrate": "beta-Ga2O3", "face": "-201", "first": "beta-AlIn0.5Ga0.5O3", "second": "beta-Al0.5Ga1.5O3"}, "junction": "β-AlIn₀.₅Ga₀.₅O₃/β-Al₀.₅Ga₁.₅O₃ on β-Ga₂O₃(−201)", "structure": "β-gallia", "substrate": "β-Ga₂O₃", "face": "(−201)", "method": {"program": "dft", "version": "0.2.0 for most permittivities and relaxations of superlattices", "settings": "PAW at 520 eV. Each layer is relaxed in r²SCAN as a strained bulk crystal. Its band edges are those of a dielectric-dependent hybrid, which is PBE0 with its share of exact exchange set once to the inverse of the layer's electronic permittivity in r²SCAN. r²SCAN adds the shifts from a finer k-mesh and from spin–orbit coupling. The potentials at the atoms of an r²SCAN superlattice line up the two layers, whose middles are held while the interfaces relax, and the barriers are the mean of its two interfaces'."}, "check_against_measurements": {"summary": "The barrier for electrons was compared with 10 measured junctions of β-(Al,Ga)₂O₃ on β-Ga₂O₃ (Bhuiyan et al., 2020, 2021 and 2023; Wakabayashi et al., 2018), each a valence offset from photoemission plus measured gaps, with up to 52% Al, which was rounded to eighths. Its mean error was 0.07 eV in a value and 0.12 eV in a change between two junctions, but nine of the ten come from one laboratory and are uncertain by 0.15 to 0.2 eV, and four are on (100), which isn't offered here since its calculated value depends by up to 0.2 eV on where the alloy's cell is cut. The barrier for holes, on which the type of alignment rests, failed its check, and the face's effect, alloys with In or more Al, other substrates and the gaps are unchecked.", "properties": {"barrier for electrons": {"bar": "met", "least_change_taken_as_resolved": "0.2 eV"}}, "failed": {"barrier for holes": "an error in a change of 0.133 eV, against a bar of 0.06 and 0.125 for predicting no change"}}, "warnings": "An alloy is one small ordered cell, the interfaces are undoped, and the atoms don't vibrate. Whether a layer could be grown, or would relax its strain, separate or take another structure, is untested.", "definitions": "The barrier for electrons is the second layer's conduction edge less the first's, and that for holes is the first's valence edge less the second's. Of the four methods, the last is the result, and the only one that the check against measurements speaks of. The substrate only sets the lattice in the plane. Strain is positive under tension, against a lattice that in an alloy is interpolated linearly between calculated ones.", "barriers_from_the_first_layer_into_the_second_eV": {"r²SCAN": {"electrons": 0.005, "holes": 0.325}, "HSE06": {"electrons": 0.069, "holes": 0.315}, "dielectric-dependent hybrid": {"electrons": 0.044, "holes": 0.238}, "that hybrid with spin–orbit coupling": {"electrons": 0.044, "holes": 0.237}}, "calculated_alignment": "between straddling and staggered, as one barrier is under 0.1 eV", "layers": [{"material": "β-AlIn₀.₅Ga₀.₅O₃", "is_an_ordered_model_of_an_alloy": true, "strains_along_the_cell_vectors_in_the_plane_percent": [-1.62, -0.95], "principal_strains_in_the_plane_percent": [-1.62, -0.95], "strain_along_the_growth_percent": 1.44, "mean_bonds_A": {"In–O": 2.127, "Al–O": 1.968, "Al–O in tetrahedra": 1.788, "Ga–O in tetrahedra": 1.829}, "electronic_permittivity_r2scan": 3.44, "share_of_exact_exchange": 0.291, "orbitals_of_the_edges_r2scan": {"valence": {"O 2p": 0.97, "Al 3p": 0.018}, "conduction": {"O 2s": 0.264, "O 2p": 0.135, "In 5s": 0.232, "In 5p": 0.024, "Al 3s": 0.102, "Al 3p": 0.01, "Ga 4s": 0.229}}, "gap_eV": {"r²SCAN": 2.914, "HSE06": 3.988, "dielectric-dependent hybrid": 5.126, "that hybrid with spin–orbit coupling": 5.128}, "structure_before_relaxing_A": {"symbols": ["O", "O", "O", "O", "O", "O", "O", "O", "O", "O", "O", "O", "In", "Al", "In", "Al", "Al", "Ga", "Al", "Ga"], "cell": [[14.736743, 0.0, 0.0], [0.0, 3.039, 0.0], [3.468076, 0.0, 4.728892]], "positions": [[3.302029, 0.0, 1.02617], [10.670401, 1.5195, 1.02617], [13.068157, 0.0, 1.040356], [5.699786, 1.5195, 1.040356], [8.228465, 0.0, 1.253156], [15.596837, 1.5195, 1.253156], [9.976354, 0.0, 3.475736], [2.607983, 1.5195, 3.475736], [5.136662, 0.0, 3.688536], [12.505033, 1.5195, 3.688536], [14.90279, 0.0, 3.702723], [7.534418, 1.5195, 3.702723], [5.031301, 0.0, 0.028373], [12.399673, 1.5195, 0.028373], [13.173518, 0.0, 4.700519], [5.805146, 1.5195, 4.700519], [14.745646, 0.0, 1.820624], [7.377274, 1.5195, 1.820624], [3.459173, 0.0, 2.908269], [10.827545, 1.5195, 2.908269]]}, "structure_after_relaxing_A": {"symbols": ["O", "O", "O", "O", "O", "O", "O", "O", "O", "O", "O", "O", "In", "Al", "In", "Al", "Al", "Ga", "Al", "Ga"], "cell": [[14.736743, 0.0, 0.0], [0.0, 3.039, 0.0], [3.424913, 0.0, 4.759716]], "positions": [[3.081755, -0.0, 1.149091], [10.918214, 1.5195, 0.984015], [13.233516, 0.0, 0.891192], [5.628904, 1.5195, 1.2705], [8.149829, -0.0, 1.345905], [15.51059, 1.5195, 1.293833], [10.011827, 0.0, 3.413811], [2.651066, 1.5195, 3.465883], [4.928141, -0.0, 3.868524], [12.532752, 1.5195, 3.489216], [15.079901, 0.0, 3.610625], [7.243443, 1.5195, 3.775701], [4.948573, -0.0, 0.042468], [12.594672, 1.5195, -0.066787], [13.213083, 0.0, 4.717248], [5.566984, 1.5195, 4.826503], [14.769479, 0.0, 1.810564], [7.293885, 1.5195, 1.936476], [3.392178, -0.0, 2.949153], [10.867772, 1.5195, 2.823241]]}}, {"material": "β-Al₀.₅Ga₁.₅O₃", "is_an_ordered_model_of_an_alloy": true, "strains_along_the_cell_vectors_in_the_plane_percent": [0.95, 1.06], "principal_strains_in_the_plane_percent": [0.95, 1.06], "strain_along_the_growth_percent": -0.75, "mean_bonds_A": {"Al–O": 1.952, "Ga–O": 2.0, "Ga–O in tetrahedra": 1.849}, "electronic_permittivity_r2scan": 3.57, "share_of_exact_exchange": 0.28, "orbitals_of_the_edges_r2scan": {"valence": {"O 2p": 0.984, "Ga 3d": 0.01}, "conduction": {"O 2s": 0.305, "O 2p": 0.045, "Al 3s": 0.078, "Ga 4s": 0.562, "Ga 4p": 0.009}}, "gap_eV": {"r²SCAN": 3.244, "HSE06": 4.371, "dielectric-dependent hybrid": 5.409, "that hybrid with spin–orbit coupling": 5.409}, "structure_before_relaxing_A": {"symbols": ["O", "O", "O", "O", "O", "O", "O", "O", "O", "O", "O", "O", "Al", "Ga", "Al", "Ga", "Ga", "Ga", "Ga", "Ga"], "cell": [[14.736743, 0.0, 0.0], [0.0, 3.039, 0.0], [3.377972, 0.0, 4.624077]], "positions": [[3.282477, 0.0, 1.003425], [10.650848, 1.5195, 1.003425], [13.048335, 0.0, 1.017297], [5.679963, 1.5195, 1.017297], [8.204587, 0.0, 1.22538], [15.572959, 1.5195, 1.22538], [9.910128, 0.0, 3.398696], [2.541756, 1.5195, 3.398696], [5.066381, 0.0, 3.60678], [12.434753, 1.5195, 3.60678], [14.832239, 0.0, 3.620652], [7.463867, 1.5195, 3.620652], [5.030761, 0.0, 0.027744], [12.399132, 1.5195, 0.027744], [13.083955, 0.0, 4.596332], [5.715583, 1.5195, 4.596332], [14.710956, 0.0, 1.78027], [7.342584, 1.5195, 1.78027], [3.40376, 0.0, 2.843807], [10.772131, 1.5195, 2.843807]]}, "structure_after_relaxing_A": {"symbols": ["O", "O", "O", "O", "O", "O", "O", "O", "O", "O", "O", "O", "Al", "Ga", "Al", "Ga", "Ga", "Ga", "Ga", "Ga"], "cell": [[14.736743, 0.0, 0.0], [0.0, 3.039, 0.0], [3.438344, 0.0, 4.616815]], "positions": [[3.378862, -0.0, 0.982559], [10.616387, 1.5195, 1.002012], [13.048662, 0.0, 1.018522], [5.714154, 1.5195, 0.951101], [8.254055, -0.0, 1.183468], [15.601822, 1.5195, 1.215454], [9.921033, 0.0, 3.433347], [2.573265, 1.5195, 3.401361], [5.126425, -0.0, 3.598293], [12.460933, 1.5195, 3.665714], [14.796225, 0.0, 3.634257], [7.5587, 1.5195, 3.614803], [5.054068, 0.0, 0.006472], [12.36268, 1.5195, 0.022532], [13.121019, -0.0, 4.610343], [5.812408, 1.5195, 4.594283], [14.721225, 0.0, 1.770674], [7.374949, 1.5195, 1.746745], [3.453862, -0.0, 2.846142], [10.800138, 1.5195, 2.87007]]}}], "superlattice": {"thicknesses_A": {"β-Al₀.₅Ga₁.₅O₃": 13.9, "β-AlIn₀.₅Ga₀.₅O₃": 14.3}, "atoms_held": [1, 4, 7, 10, 13, 16, 19, 22, 25, 28, 31, 34, 37, 40, 43, 46, 49, 52, 55, 58, 61, 64, 67, 70, 73, 76, 79, 82, 85, 88, 91, 94, 97, 100, 103, 106, 109, 112, 115, 118], "structure_before_relaxing_A": {"symbols": ["O", "O", "O", "O", "O", "O", "O", "O", "O", "O", "O", "O", "O", "O", "O", "O", "O", "O", "O", "O", "O", "O", "O", "O", "O", "O", "O", "O", "O", "O", "O", "O", "O", "O", "O", "O", "Al", "Al", "Al", "Ga", "Ga", "Ga", "Al", "Al", "Al", "Ga", "Ga", "Ga", "Ga", "Ga", "Ga", "Ga", "Ga", "Ga", "Ga", "Ga", "Ga", "Ga", "Ga", "Ga", "O", "O", "O", "O", "O", "O", "O", "O", "O", "O", "O", "O", "O", "O", "O", "O", "O", "O", "O", "O", "O", "O", "O", "O", "O", "O", "O", "O", "O", "O", "O", "O", "O", "O", "O", "O", "In", "In", "In", "Al", "Al", "Al", "In", "In", "In", "Al", "Al", "Al", "Al", "Al", "Al", "Ga", "Ga", "Ga", "Al", "Al", "Al", "Ga", "Ga", "Ga"], "cell": [[14.736743, 0.0, 0.0], [0.0, 3.039, 0.0], [5.853028, 0.0, 28.129593]], "positions": [[3.378862, 0.0, 0.982559], [6.817206, 0.0, 5.599374], [10.25555, 0.0, 10.216189], [10.616387, 1.5195, 1.002012], [14.054731, 1.5195, 5.618827], [2.756332, 1.5195, 10.235642], [13.048662, 0.0, 1.018522], [1.750263, 0.0, 5.635337], [5.188607, 0.0, 10.252152], [5.714154, 1.5195, 0.951101], [9.152498, 1.5195, 5.567916], [12.590842, 1.5195, 10.184731], [8.254055, 0.0, 1.183468], [11.692399, 0.0, 5.800283], [15.130743, 0.0, 10.417098], [0.865079, 1.5195, 1.215454], [4.303423, 1.5195, 5.832269], [7.741767, 1.5195, 10.449084], [9.921033, 0.0, 3.433347], [13.359377, 0.0, 8.050162], [16.797721, 0.0, 12.666977], [2.573265, 1.5195, 3.401361], [6.011609, 1.5195, 8.018176], [9.449953, 1.5195, 12.634991], [5.126425, 0.0, 3.598293], [8.564769, 0.0, 8.215108], [12.003113, 0.0, 12.831923], [12.460933, 1.5195, 3.665714], [15.899277, 1.5195, 8.282529], [4.600878, 1.5195, 12.899344], [14.796225, 0.0, 3.634257], [3.497826, 0.0, 8.251072], [6.93617, 0.0, 12.867887], [7.5587, 1.5195, 3.614803], [10.997044, 1.5195, 8.231618], [14.435388, 1.5195, 12.848433], [5.054068, 0.0, 0.006472], [8.492412, 0.0, 4.623287], [11.930756, 0.0, 9.240102], [12.36268, 1.5195, 0.022532], [1.064281, 1.5195, 4.639347], [4.502625, 1.5195, 9.256162], [13.121019, 0.0, 4.610343], [16.559363, 0.0, 9.227158], [5.260964, 0.0, 13.843973], [5.812408, 1.5195, 4.594283], [9.250752, 1.5195, 9.211098], [12.689096, 1.5195, 13.827913], [14.721225, 0.0, 1.770674], [3.422826, 0.0, 6.387489], [6.86117, 0.0, 11.004304], [7.374949, 1.5195, 1.746745], [10.813293, 1.5195, 6.36356], [14.251637, 1.5195, 10.980375], [3.453862, 0.0, 2.846142], [6.892206, 0.0, 7.462957], [10.33055, 0.0, 12.079772], [10.800138, 1.5195, 2.87007], [14.238482, 1.5195, 7.486885], [2.940083, 1.5195, 12.1037], [13.396787, 0.0, 14.999536], [16.8217, 0.0, 19.759252], [5.50987, 0.0, 24.518968], [6.496503, 1.5195, 14.83446], [9.921416, 1.5195, 19.594176], [13.346329, 1.5195, 24.353892], [8.811805, 0.0, 14.741637], [12.236718, 0.0, 19.501353], [15.661631, 0.0, 24.261069], [15.943936, 1.5195, 15.120945], [4.632106, 1.5195, 19.880661], [8.057019, 1.5195, 24.640377], [3.728118, 0.0, 15.19635], [7.153031, 0.0, 19.956066], [10.577944, 0.0, 24.715782], [11.088879, 1.5195, 15.144278], [14.513792, 1.5195, 19.903994], [17.938705, 1.5195, 24.66371], [5.590116, 0.0, 17.264256], [9.015029, 0.0, 22.023972], [12.439942, 0.0, 26.783688], [12.966098, 1.5195, 17.316328], [16.391011, 1.5195, 22.076044], [19.815924, 1.5195, 26.83576], [15.243173, 0.0, 17.718969], [18.668086, 0.0, 22.478685], [7.356256, 0.0, 27.238401], [8.111041, 1.5195, 17.339661], [11.535954, 1.5195, 22.099377], [14.960867, 1.5195, 26.859093], [10.65819, 0.0, 17.46107], [14.083103, 0.0, 22.220786], [17.508016, 0.0, 26.980502], [17.558475, 1.5195, 17.626146], [6.246645, 1.5195, 22.385862], [9.671558, 1.5195, 27.145578], [15.263605, 0.0, 13.892913], [3.951775, 0.0, 18.652629], [7.376688, 0.0, 23.412345], [8.172961, 1.5195, 13.783658], [11.597874, 1.5195, 18.543374], [15.022787, 1.5195, 23.30309], [8.791372, 0.0, 18.567693], [12.216285, 0.0, 23.327409], [15.641198, 0.0, 28.087125], [15.882016, 1.5195, 18.676948], [19.306929, 1.5195, 23.436664], [2.142071, 1.5195, 0.066787], [10.347768, 0.0, 15.661009], [13.772681, 0.0, 20.420725], [17.197594, 0.0, 25.180441], [17.608917, 1.5195, 15.786921], [6.297087, 1.5195, 20.546637], [9.722, 1.5195, 25.306353], [13.70721, 0.0, 16.799598], [17.132123, 0.0, 21.559314], [5.820293, 0.0, 26.31903], [6.446061, 1.5195, 16.673686], [9.870974, 1.5195, 21.433402], [13.295887, 1.5195, 26.193118]]}, "structure_after_relaxing_A": {"symbols": ["O", "O", "O", "O", "O", "O", "O", "O", "O", "O", "O", "O", "O", "O", "O", "O", "O", "O", "O", "O", "O", "O", "O", "O", "O", "O", "O", "O", "O", "O", "O", "O", "O", "O", "O", "O", "Al", "Al", "Al", "Ga", "Ga", "Ga", "Al", "Al", "Al", "Ga", "Ga", "Ga", "Ga", "Ga", "Ga", "Ga", "Ga", "Ga", "Ga", "Ga", "Ga", "Ga", "Ga", "Ga", "O", "O", "O", "O", "O", "O", "O", "O", "O", "O", "O", "O", "O", "O", "O", "O", "O", "O", "O", "O", "O", "O", "O", "O", "O", "O", "O", "O", "O", "O", "O", "O", "O", "O", "O", "O", "In", "In", "In", "Al", "Al", "Al", "In", "In", "In", "Al", "Al", "Al", "Al", "Al", "Al", "Ga", "Ga", "Ga", "Al", "Al", "Al", "Ga", "Ga", "Ga"], "cell": [[14.736743, 0.0, 0.0], [0.0, 3.039, 0.0], [5.853028, 0.0, 28.129593]], "positions": [[3.268743, -0.0, 0.941746], [6.817206, 0.0, 5.599374], [10.246298, 0.0, 10.228961], [10.814031, 1.5195, 1.02865], [14.054731, 1.5195, 5.618827], [2.775208, 1.5195, 10.201511], [13.158195, -0.0, 0.905124], [1.750263, 0.0, 5.635337], [5.187261, 0.0, 10.28547], [5.583646, 1.5195, 0.923989], [9.152498, 1.5195, 5.567916], [12.571814, 1.5195, 10.170248], [8.025411, 0.0, 1.242896], [11.692399, 0.0, 5.800283], [15.139311, 0.0, 10.448818], [0.933131, 1.5195, 1.212499], [4.303423, 1.5195, 5.832269], [7.724432, 1.5195, 10.432928], [9.912464, -0.0, 3.401627], [13.359377, 0.0, 8.050162], [17.026364, -0.0, 12.607549], [2.5906, 1.5195, 3.417517], [6.011609, 1.5195, 8.018176], [9.381901, 1.5195, 12.637946], [5.127771, -0.0, 3.564976], [8.564769, 0.0, 8.215108], [11.89358, 0.0, 12.945321], [12.479961, 1.5195, 3.680197], [15.899277, 1.5195, 8.282529], [4.731386, 1.5195, 12.926457], [14.805478, -0.0, 3.621485], [3.497826, 0.0, 8.251072], [7.046289, 0.0, 12.908699], [7.539824, 1.5195, 3.648934], [10.997044, 1.5195, 8.231618], [14.237745, 1.5195, 12.821795], [4.934659, -0.0, -0.010127], [8.492412, 0.0, 4.623287], [11.913633, -0.0, 9.236655], [12.515556, 1.5195, -0.121915], [1.064281, 1.5195, 4.639347], [4.516623, 1.5195, 9.245863], [13.138142, 0.0, 4.613791], [16.559363, 0.0, 9.227158], [5.380373, 0.0, 13.860572], [5.79841, 1.5195, 4.604583], [9.250752, 1.5195, 9.211098], [12.536219, 1.5195, 13.97236], [14.779554, -0.0, 1.742693], [3.422826, 0.0, 6.387489], [6.879022, 0.0, 11.048956], [7.185368, 1.5195, 1.816051], [10.813293, 1.5195, 6.36356], [14.218691, 1.5195, 10.960226], [3.43601, -0.0, 2.801489], [6.892206, 0.0, 7.462957], [10.272221, 0.0, 12.107753], [10.833084, 1.5195, 2.890219], [14.238482, 1.5195, 7.486885], [3.129665, 1.5195, 12.034394], [13.493164, 0.0, 15.041243], [16.8217, 0.0, 19.759252], [5.510606, -0.0, 24.501312], [6.321659, 1.5195, 14.829889], [9.921416, 1.5195, 19.594176], [13.301057, 1.5195, 24.410285], [8.714134, 0.0, 14.835974], [12.236718, 0.0, 19.501353], [15.645599, -0.0, 24.243736], [16.097113, 1.5195, 15.091772], [4.632106, 1.5195, 19.880661], [8.056082, 1.5195, 24.661061], [3.959786, -0.0, 15.135186], [7.153031, 0.0, 19.956066], [10.541331, -0.0, 24.649798], [11.024698, 1.5195, 15.167533], [14.513792, 1.5195, 19.903994], [17.936237, 1.5195, 24.661761], [5.626729, 0.0, 17.33024], [9.015029, 0.0, 22.023972], [12.208274, 0.0, 26.844852], [12.968567, 1.5195, 17.318277], [16.391011, 1.5195, 22.076044], [19.880105, 1.5195, 26.812505], [15.259204, 0.0, 17.736302], [18.668086, 0.0, 22.478685], [7.453926, -0.0, 27.144064], [8.111978, 1.5195, 17.318977], [11.535954, 1.5195, 22.099377], [14.80769, 1.5195, 26.888266], [10.657455, 0.0, 17.478726], [14.083103, 0.0, 22.220786], [17.411639, -0.0, 26.938795], [17.603746, 1.5195, 17.569753], [6.246645, 1.5195, 22.385862], [9.846401, 1.5195, 27.15015], [15.353179, -0.0, 13.885358], [3.951775, 0.0, 18.652629], [7.393484, -0.0, 23.410467], [8.031283, 1.5195, 13.915111], [11.597874, 1.5195, 18.543374], [15.002937, 1.5195, 23.306055], [8.774577, 0.0, 18.569571], [12.216285, 0.0, 23.327409], [15.551624, 0.0, 28.09468], [15.901866, 1.5195, 18.673983], [19.306929, 1.5195, 23.436664], [2.283749, 1.5195, -0.064665], [10.287469, 0.0, 15.703191], [13.772681, 0.0, 20.420725], [17.174392, -0.0, 25.137294], [17.790935, 1.5195, 15.706262], [6.297087, 1.5195, 20.546637], [9.745308, 1.5195, 25.307639], [13.730411, 0.0, 16.842744], [17.132123, 0.0, 21.559314], [5.880592, -0.0, 26.276847], [6.422752, 1.5195, 16.6724], [9.870974, 1.5195, 21.433402], [13.113868, 1.5195, 26.273776]]}}, "run_times": ["r²SCAN relaxation of a strained layer in the DFT code, 2 runs (20 atoms): 22 to 30 s each on 16 vCPUs (AMD EPYC, Intel Xeon).", "r²SCAN bands and permittivity of a strained layer in the DFT code, 2 runs (20 atoms): 38 to 51 s each on 16 vCPUs (AMD EPYC).", "r²SCAN, HSE06, dielectric-dependent hybrid and spin–orbit levels of a strained layer in the DFT code, 2 runs (20 atoms): 33 to 83 s each on 16 vCPUs (AMD EPYC).", "r²SCAN relaxation of the superlattice (120 atoms): 61 s on 16 vCPUs (Intel Xeon)."]}